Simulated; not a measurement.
{"formula": "BaSrSi4O4N4", "space_group": "P1", "property": "refractive index and optical absorption", "method": {"name": "r²SCAN by independent particles, moved to HSE06's gap, without excitons, local fields, phonons or spin–orbit coupling", "program": "dft", "known_error": "In our tests on 54 crystals with direct gaps over 1.2 eV, it missed the refractive index measured below the gap by 3% on average, while Abbe numbers were about a quarter too high, and absorption near the edge was often only half the measured."}, "notes": ["The remaining notes are on the crystal's structure and ground state.", "The gap in r²SCAN is typically 20 to 30% too narrow, by our tests."], "caution": "The crystal's structure or ground state is in some doubt; see the notes after the results.", "values": {"refractive_index_at_long_wavelengths": 1.81, "electronic_permittivity": 3.28, "refractive_index_at_589_nm": 1.83, "refractive_index_at_589_nm_by_polarisation": {"at 27° from c": 1.81, "at 39° from a": 1.84, "at 44° from b": 1.84}, "birefringence_at_long_wavelengths": 0.029, "birefringence_at_589_nm": 0.03, "abbe_number": 54, "onset_of_direct_absorption_at_1_per_μm_eV": 6.32, "onset_above_band_gap_eV": 0.54, "onset_of_direct_absorption_at_10_per_μm_eV": 7.08, "direct_absorption_at_589_nm_per_μm": 0, "efficiency_of_an_ideal_solar_cell_0.5_μm_thick_by_direct_absorption_percent": 0.0}, "structure": {"cell": {"a": 7.283, "b": 7.281, "c": 7.294, "alpha": 80.98, "beta": 81.03, "gamma": 82.16}, "sites": [["Ba", "1a", 0, 0, 0], ["Ba", "1a", 0.0081, 0.526, 0.8889], ["Sr", "1a", 0.4782, 0.4914, 1.0126], ["Sr", "1a", 0.5345, 1.0339, 0.8734], ["Si", "1a", 0.0693, 0.6303, 0.3527], ["Si", "1a", 0.1617, 0.2331, 0.3441], ["Si", "1a", 0.2897, 0.8587, 0.5498], ["Si", "1a", 0.3885, 0.4518, 0.5448], ["Si", "1a", 0.5637, 1.132, 0.3441], ["Si", "1a", 0.66, 0.7304, 0.3351], ["Si", "1a", 0.7842, 0.3558, 0.5467], ["Si", "1a", 0.8862, 0.9523, 0.5334], ["O", "1a", 0.1688, 0.6596, 0.139], ["O", "1a", 0.1863, 0.2227, 0.1225], ["O", "1a", 0.3134, 0.8455, 0.7685], ["O", "1a", 0.3607, 0.3574, 0.7606], ["O", "1a", 0.6469, 0.1699, 0.1257], ["O", "1a", 0.6762, 0.7088, 0.1154], ["O", "1a", 0.7935, 0.3254, 0.7691], ["O", "1a", 0.8452, 0.8632, 0.7496], ["N", "1a", -0.0079, 0.4109, 0.4105], ["N", "1a", 0.1082, 1.0255, 0.4835], ["N", "1a", 0.2238, 0.6466, 0.5089], ["N", "1a", 0.371, 0.2941, 0.3934], ["N", "1a", 0.4919, 0.91, 0.4003], ["N", "1a", 0.6081, 0.5276, 0.4828], ["N", "1a", 0.7266, 0.1476, 0.4898], ["N", "1a", 0.8725, 0.7932, 0.3818]], "relaxed_in": "r²SCAN", "starting_structure": "a calculated one from the Materials Project"}, "ground_state": {"method": "r²SCAN", "program": "dft", "energy_above_hull_meV_per_atom": 2, "magnetic_order": "none"}, "notes_on_the_results": {"notes": ["Every transition is moved up by 0.87 eV, which makes the least direct gap 5.78 eV, as in HSE06. That is also its band gap.", "The transition across r²SCAN's least direct gap, at Γ, is weak: its Kane energy 2|p|²/m is 0.05 eV, as a mean over polarisations. The first transition at that point whose mean Kane energy is 1 eV or more lies 1.19 eV higher.", "Direct absorption that is under 1 per μm, but can still matter in a thick piece, begins at the least direct gap of 5.78 eV.", "Some polarisation reaches 1 per μm at 6.24 eV, and at 6.36 eV all of them do, a spread of 0.12 eV. The first polarisation lies at 33° from a and the last at 15° from c, 69° apart.", "Up to 13 eV, the mean ε₂, smoothed by 0.1 eV, has a peak of 4.3 at 10.1 eV.", "The onsets share the error of HSE06's gap. In our tests on crystals other than halides to which it gave 4 to 6 eV, HSE06 missed 14 measured band gaps by 0.4 eV on average, nearly always too narrow, and 28 edges of absorption by as much, either way.", "The remaining notes are on the crystal's structure and ground state.", "The crystal's relaxation moved far from the starting structure."]}, "run_times": {"this_property": ["HSE06 single point (28 atoms, 16 k-points): 25 s on 16 vCPUs (AMD EPYC).", "r²SCAN single point with independent-particle optics (28 atoms, 48 k-points, 182 bands, k·p interpolation between the k-points): 50 s on 16 vCPUs (AMD EPYC).", "r²SCAN single point with independent-particle optics (28 atoms, 48 k-points, 1 k-point for the optics, 72 empty bands): 26 s on 16 vCPUs (AMD EPYC).", "Together these used 27 vCPU-minutes."]}}